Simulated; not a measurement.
{"formula": "TiV3N4", "space_group": "Pm-3m", "property": "relaxed structure and formation energy", "method": {"name": "r²SCAN", "program": "our DFT code", "known_error": "On magnetic metals in our tests, it missed measured formation enthalpies by 0.08 eV per atom and volumes by 2% on average. Its competing phases and elements may have used one too. Put on one zero, their energies agreed within 0.13 meV per atom in nine of ten, but about one magnetic run in fifty ended in another state."}, "notes": ["The hull is built from a list of measured and predicted phases of these elements, in the same method. Most of those were relaxed by a learned potential and then loosely by DFT, which in a few left the potential's cell as it was.", "In our tests the cohesive energies of 22 transition metals missed by 0.4 eV per atom on average, and a compound carries its elements' errors in proportion.", "The states at the Fermi level are averaged over about 0.1 eV.", "A label such as N1 counts that element's sites, in the structure's order.", "The formation energy is relative to ω-Ti (lower in r²SCAN than its usual form), bcc V and N₂ molecules.", "Our list of phases has no other structure of this formula, so none was compared.", "r²SCAN can give a metal moments that are too large, or that the real one lacks, and can choose the wrong order."], "caution": "Some of these results are doubtful; see the notes after them.", "structure": {"cell": {"a": 4.18}, "sites": [["Ti", "1a", 0, 0, 0], ["V", "3c", 0, 0.5, 0.5], ["N", "1b", 0.5, 0.5, 0.5], ["N", "3d", 0.5, 0, 0]], "relaxed_in": "r²SCAN", "before_relaxation": {"source": "an ordered model of a disordered alloy, made by putting other elements into a structure from the Materials Project or the Crystallography Open Database and relaxing it with the learned potential PET-OMat", "space_group": "Pm-3m", "cell": {"a": 4.162}, "sites": [["Ti", "1a", 0, 0, 0], ["V", "3c", 0, 0.5, 0.5], ["N", "1b", 0.5, 0.5, 0.5], ["N", "3d", 0.5, 0, 0]]}}, "values": {"formation_energy_eV_per_atom": -1.432, "energy_above_hull_meV_per_atom": 70, "cohesive_energy_eV_per_atom": 6.16, "band_gap_eV": 0.0, "states_at_fermi_level_per_eV_per_atom": 0.49, "unenhanced_sommerfeld_coefficient_mJ_per_K2_per_mol_of_atoms": 1.15, "density_g_per_cm3": 5.84, "volume_Å3_per_atom": 9.13, "magnetic_order": "antiferromagnetic", "kind_of_order_is_decided_in_this_method": true, "net_moment_μB_per_formula_unit": 0.0, "dimensions_of_bonding": 3, "is_polar": false, "nearest_neighbours_Å": {"Ti–N": 2.09, "V–N": 2.09}, "neighbours": {"Ti": "6 N at 2.09 Å and 12 V at 2.96 Å [TiN₆ octahedron]", "V": "6 N at 2.09 Å, 4 Ti at 2.96 Å and 8 V at 2.96 Å [VN₆ octahedron]", "N1": "6 V at 2.09 Å", "N2": "2 Ti at 2.09 Å and 4 V at 2.09 Å"}, "lowest_mixture_of_other_formulas": [{"formula": "VN", "space_group": "P-6m2", "share_of_atoms": 0.75, "formation_energy_eV_per_atom": -1.355, "structure_is_from": "the Materials Project"}, {"formula": "TiN", "space_group": "Fm-3m", "share_of_atoms": 0.25, "formation_energy_eV_per_atom": -1.943, "structure_is_from": "the Materials Project"}], "energy_above_that_mixture_meV_per_atom": 70}, "repeats": [{"of": "relaxation and ground state", "report": ["VASP relaxed TiV₃N₄ again in r²SCAN, from our DFT code's structure but with its own starting spins, with VASP's own PAW files and energies of the elements. Our DFT code's values are in brackets.", "It has space group Pm-3m, with a = 4.181 Å (4.180 Å).", "Formation energy: −1.442 eV per atom (−1.432).", "Volume: 9.13 Å³ per atom (9.13).", "Gap: 0.00 eV (0.00).", "Net moment: 0.00 μB per formula unit (0.00).", "Largest site moment: 1.34 μB (1.34).", "Magnetism: antiferromagnetic, with no net moment. Spins are opposed in half of the V–V pairs at 2.96 Å and in all at 4.18 Å. The spins form alternating (111) layers, 2.4 Å apart. The pairs that N bridges at over 140° are V–N–V at 4.18 Å (180°), all opposed. The moments within atomic spheres, whose radii are about 0.4 of each atom's shortest bond and so grow with it, are V ±1.34 μB.", "This is the lowest state found from six collinear starts. On the structure relaxed from parallel spins, rougher runs with fewer k-points give the states these energies in meV per V, by the share of V–V pairs that are opposed: this order (half at 2.95 Å and all at 4.17 Å), −183; 2/3 at 2.95 Å and 1/3 at 4.17 Å, −98; 2/3 at 2.95 Å and none at 4.17 Å, −82; 1/3 at 2.95 Å and 1/3 at 4.17 Å, −62; parallel, 0. With each relaxed and with the full k-points, this state lies 180 meV per V below parallel spins. The list leaves out the state without moments, which lies at +61.", "This order strains the crystal by up to 0.4%, which is averaged out in the structure above."], "run_times": {"this_calculation": ["The learned potential PET-OMat, finite-difference Hessian to precondition DFT's relaxation, 4 runs: from 7 s (8 atoms) to 11 s (16 atoms) on 4 vCPUs (AMD EPYC), summing to 36 s."]}}], "notes_on_the_results": {"notes": ["A learned potential took the relaxation's first steps, and DFT finished it. Its relaxation looked for no distortion of lower symmetry, except any that an order of spins or orbitals brings. A separate calculation of its harmonic phonons, in the same method, gave an imaginary mode. That may mean that the crystal would distort at 0 K, but in a metal or a magnet it can also be only an error of that calculation. These values are for the structure as given.", "In its magnetic order, a distortion strains the crystal by up to 0.5%, which is averaged out in the structure that is given."]}, "run_times": {"relaxation_and_ground_state": ["The learned potential PET-OMat, first guess at the structure, which DFT may not use (8 atoms): 9 s on 4 vCPUs (AMD EPYC).", "Our DFT code, r²SCAN single point, 10 runs: from 5 s (8 atoms, 128 k-points, spin-polarised) to 26 s (16 atoms, 432 k-points, spin-polarised, light settings) on 4 vCPUs, summing to 2.4 min.", "Our DFT code, r²SCAN single point (16 atoms, 676 k-points, spin-polarised): 7 s on 16 vCPUs (AMD EPYC).", "Our DFT code, r²SCAN relaxation (8 atoms, 9×9×9 k-mesh, spin-polarised, 7 steps): 15 s on 4 vCPUs (Intel Xeon 6975P-C).", "Our DFT code, r²SCAN relaxation (16 atoms, 7×7×7 k-mesh, spin-polarised, 5 steps): 4 s on one H100 GPU.", "Our DFT code, r²SCAN relaxation (16 atoms, 294 k-points, spin-polarised, 6 steps): 11 s on 16 vCPUs (AMD EPYC).", "Our DFT code, r²SCAN single point with band energies (16 atoms, 676 k-points, bands at 162 k-points, spin-polarised): 58 s on 4 vCPUs (Intel Xeon).", "Together these used 20 vCPU-minutes and 4 s of an H100."]}}